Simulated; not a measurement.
{"formula": "BaHoAgSe3", "space_group": "Cmcm", "property": "orbital make-up of the electronic states", "method": {"name": "r²SCAN+rVV10, with Löwdin's projections of the states", "program": "our DFT code", "known_error": "In our tests on 61 crystals, our DFT code and VASP agreed within 0.05 eV on a centre and 1 point on a share nine times in ten, but another choice of orbitals often changes a share by 10 to 60% of itself, and typically moves a centre by 0.1 eV, or by 0.3 for an early metal's d and 0.7 for a metal's p."}, "notes": ["Our DFT code projects the states on free atoms' orbitals, made orthogonal by Löwdin's method, and our own script averages over energy, so counts and shares are approximate.", "A shell's centre is the mean energy of the middle 80% of its filled states, over all its element's atoms, and its marks are the means around their 10% and 90% points. Its count includes its share of the bonds, so a formally empty shell has one too.", "Energies are from the valence-band top, and states are counted down to −12 eV, or −17 for Ba 5p, Ho 5d and Se 4p. A shell may have gaps between its marks, so its centre is a mean and needn't be a level. Weight in a distant band can pull a mark far out, and the centre too.", "The shares of the highest filled and the lowest empty state are means over any states that are degenerate with them. Those within 0.3 eV can differ, since a flatter band nearby can outweigh that state.", "The rest of the states lies in shells that aren't named, such as most elements' outer s, or in no orbital, as between the atoms. Most metals' empty p shells aren't projected on, so their neighbours' counts and shares take in part of that weight.", "The empty d shell of Ba is projected on for the shares, and not for the counts.", "The d shells of Ba and Ho are wide enough to take in part of the neighbours' states, so their weight in the filled states can be too high.", "These states are calculated without spin–orbit coupling, which would split Ba 5p and Se 4p.", "The remaining notes are on the crystal's structure and ground state.", "Ho is calculated as trivalent, with its 4f electrons held in the core, so their moment and levels are left out. Its PAW file is pslibrary's, regenerated with an added f projector that was set by agreement with VASP.", "r²SCAN+rVV10 puts Cu's and Ag's filled d levels too high, so such a compound's gap is typically 0.6 to 1.1 eV too narrow, and can close."], "structure": {"cell": {"a": 4.234, "b": 14.089, "c": 10.624}, "sites": [["Ag", "4c", 0, 0.468, 0.25], ["Ba", "4c", 0, 0.7505, 0.25], ["Ho", "4a", 0, 0, 0], ["Se", "4c", 0, 0.0784, 0.25], ["Se", "8f", 0, 0.3637, 0.0481]], "relaxed_in": "r²SCAN+rVV10", "starting_structure": "a calculated one, made by putting other elements into a structure from the Materials Project or the Crystallography Open Database and relaxing it with the learned potential PET-OMat"}, "values": {"filled_shells": {"Ag 4d": {"electrons_per_atom": 9.8, "centre_eV": -4.05, "lower_mark_eV": -4.8, "upper_mark_eV": -1.7}, "Ba 5p": {"electrons_per_atom": 6.0, "centre_eV": -12.92, "lower_mark_eV": -13.6, "upper_mark_eV": -12.0}, "Ho 5d": {"electrons_per_atom": 1.9, "centre_eV": null, "lower_mark_eV": null, "upper_mark_eV": -1.2}, "Se 4p": {"electrons_per_atom": 5.0, "centre_eV": -2.31, "lower_mark_eV": -4.5, "upper_mark_eV": -0.8}}, "shares_within_0.3_eV_of_the_valence_band_top_percent": {"Se 4p": 81, "Ag 4d": 14, "Ba 5d": 2, "Ho 5d": 2, "the rest": 2}, "shares_within_0.3_eV_of_the_conduction_band_bottom_percent": {"Ho 5d": 48, "Ba 5d": 35, "Se 4p": 6, "Ag 4d": 3, "the rest": 8}, "shares_of_the_highest_filled_state_percent": {"Se 4p": 84, "Ag 4d": 14, "Ba 5d": 1, "the rest": 1}, "shares_of_the_lowest_empty_state_percent": {"Ho 5d": 48, "Ba 5d": 36, "Se 4p": 4, "Ag 4d": 4, "the rest": 8}}, "ground_state": {"method": "r²SCAN+rVV10", "program": "our DFT code", "energy_above_hull_meV_per_atom": 0, "magnetic_order_without_4f_moments": "none"}, "notes_on_the_results": {"notes": ["Part of Ho 5d lies far down, among the s bands, which pull its lower mark down to −11.3 eV, and can pull its centre too, which comes out at −3.36 eV, so neither is given as a value.", "The highest energy at which Ba 5p holds most of the states is −12.69 eV, with no empty range between that and the next filled states."]}, "run_times": {"this_property": ["Our DFT code, r²SCAN+rVV10 single point with density of states, 2 runs (12 atoms, 108 k-points, 1,176-point k-mesh for the density of states): 51 to 61 s each on 16 vCPUs (Intel Xeon).", "Of these, the runs added for the analysis of the shells (methods run: r²SCAN+rVV10) used 16 vCPU-minutes.", "Of these, the runs added for the analysis of the band edges (methods run: r²SCAN+rVV10) used 14 vCPU-minutes.", "A calculation may also rest on runs that weren't added for it."]}}